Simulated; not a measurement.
{"formula": "SrZn2Ga5", "space_group": "Immm", "property": "relaxed structure and formation energy", "method": {"name": "r²SCAN", "program": "dft", "known_error": "On alloys and other crystals with few anions or none in our tests, it missed measured formation enthalpies by 0.05 eV per atom and volumes by 1.5% on average. Its competing phases and elements may have used any of our builds. Put on one zero, their energies agreed within 0.13 meV per atom in nine of ten, but about one magnetic run in fifty ended in another state."}, "notes": ["A learned potential took the relaxation's first steps, and DFT finished it. No distortion of lower symmetry was looked for, except any that an order of spins or orbitals brings, so the crystal may be unstable against one.", "The hull is built from a list of measured and predicted phases of these elements, in the same method. Most of those were relaxed by a learned potential and then loosely by DFT, which in a few left the potential's cell as it was.", "The states at the Fermi level are averaged over about 0.1 eV.", "A label such as Ga1 counts that element's sites, in the structure's order.", "The formation energy is relative to fcc Sr (ferromagnetic in r²SCAN, unlike the real metal; the moments lower that metal by about 8 meV per Sr atom), hcp Zn and α-Ga.", "Our list of phases has no other structure of this formula, so none was compared."], "structure": {"cell": {"a": 4.367, "b": 7.024, "c": 10.113}, "sites": [["Sr", "2a", 0, 0, 0], ["Zn", "4j", 0.5, 0, 0.2518], ["Ga", "2d", 0.5, 0, 0.5], ["Ga", "8l", 0, 0.1853, 0.3643]], "relaxed_in": "r²SCAN", "before_relaxation": {"source": "a calculated one from the Alexandria database", "space_group": "Immm", "cell": {"a": 4.325, "b": 7.195, "c": 10.356}, "sites": [["Sr", "2a", 0, 0, 0], ["Zn", "4j", 0.5, 0, 0.2497], ["Ga", "2d", 0.5, 0, 0.5], ["Ga", "8l", 0, 0.1867, 0.3638]]}}, "values": {"formation_energy_eV_per_atom": -0.224, "energy_above_hull_meV_per_atom": 88, "cohesive_energy_eV_per_atom": 2.59, "band_gap_eV": 0.0, "states_at_fermi_level_per_eV_per_atom": 0.22, "unenhanced_sommerfeld_coefficient_mJ_per_K2_per_mol_of_atoms": 0.52, "density_g_per_cm3": 6.07, "volume_Å3_per_atom": 19.39, "magnetic_order": "none", "dimensions_of_bonding": 3, "is_polar": false, "nearest_neighbours_Å": {"Zn–Ga": 2.5, "Sr–Zn": 3.35}, "neighbours": {"Sr": "4 Zn at 3.35 Å and 14 Ga (8 at 3.40, 2 at 3.51 and 4 at 3.91 Å)", "Zn": "7 Ga (2 at 2.50, 1 at 2.51 and 4 at 2.78 Å) and 2 Sr at 3.35 Å", "Ga1": "2 Zn at 2.51 Å (180° apart), 8 Ga at 2.89 Å and 2 Sr at 3.51 Å [cuboctahedron]", "Ga2": "3 Zn (1 at 2.50 and 2 at 2.78 Å), 4 Ga (1 at 2.60, 1 at 2.75 and 2 at 2.89 Å) and 3 Sr (2 at 3.40 and 1 at 3.91 Å) [3 more Ga at 3.31 to 3.78 Å]"}, "lowest_mixture_of_other_formulas": [{"formula": "SrGa4", "space_group": "I4/mmm", "share_of_atoms": 0.527, "formation_energy_eV_per_atom": -0.479, "structure_is_from": "the Materials Project"}, {"formula": "Sr4Zn51", "space_group": "R-3", "share_of_atoms": 0.27, "formation_energy_eV_per_atom": -0.219, "structure_is_from": "the Materials Project"}, {"formula": "Ga", "share_of_atoms": 0.203}], "energy_above_that_mixture_meV_per_atom": 88}, "notes_on_the_results": {"notes": ["No moments survive from a start with parallel spins."]}, "run_times": {"relaxation_and_ground_state": ["The learned potential PET-MAD, first guess at the structure, which DFT may not use (8 atoms): 19 s on 4 vCPUs (AMD EPYC).", "r²SCAN single point, 4 runs (8 atoms): from 8 s (256 k-points, light settings) to 10 s (256 k-points, spin-polarised, light settings) on 4 vCPUs (AMD EPYC), summing to 38 s.", "r²SCAN relaxation, 2 runs (8 atoms): 9 s (288 k-points, 6 steps) and 11 s (576 k-points, 4 steps) on 16 vCPUs (AMD EPYC).", "r²SCAN single point with band energies (8 atoms, 288 k-points, bands at 244 k-points): 16 s on 16 vCPUs (AMD EPYC).", "Together these used 13 vCPU-minutes."]}}